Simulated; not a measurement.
{"formula": "Mn2NbSe6", "space_group": "C2/m", "property": "surface energy and work function", "of": {"face": "(2 0 -1)", "termination": "2 Se, with Se at 0.13 Å beneath it as cut"}, "method": {"name": "r²SCAN+rVV10 on a slab", "program": "dft", "known_error": "In our r²SCAN tests on four faces of Fe and Ni, work functions were 0.25 to 1.0 eV too low, and Fe's mean surface energy matched measurement; other magnets' are untested."}, "notes": ["The slab was started in the crystal's magnetic order, and no other was tried at the face.", "The surface stress is rough: in our test on one face of a metal, it went from 0.8 to 1.9 N/m with the mesh and the thickness.", "Layers, chains or molecules can stay where the learned potential left them, with forces under the limit, so the outer atoms' moves are unsure.", "The moments are sizes, for each element's outermost atoms, however deep those lie. Each is within a sphere whose radius is about 0.4 of its atom's shortest bond, so a change in that bond at the face changes the value by that alone.", "The cut breaks no bond between nearest neighbours.", "The slab is bare and stoichiometric. A learned potential (PET-OMat) chose its cut and starting positions, from which r²SCAN+rVV10 relaxed it. A reconstruction may have been missed, and no other thickness was tried.", "The remaining notes are on the crystal's structure and ground state.", "Without a U, r²SCAN+rVV10 can turn an insulating sulfide or selenide with moments into a metal, as r²SCAN did GaV₄S₈ in our tests, though most such metals had no gap in HSE06 either.", "r²SCAN+rVV10 can give a metal moments that are too large, or that the real one lacks, and can choose the wrong order."], "values": {"surface_energy_J_per_m2": 0.19, "cleavage_energy_meV_per_A2": 23.5, "work_function_eV": 5.24, "tensile_surface_stress_averaged_over_directions_N_per_m": 0.2, "outer_atoms_move_out_from_slab_middle_A": {"Se": 0.02}, "moment_within_spheres_of_topmost_atoms_μB": {"Mn": 3.4, "Nb": 0.34}, "their_moment_within_spheres_in_the_crystal_μB": {"Mn": 3.41, "Nb": 0.35}}, "structure": {"cell": {"a": 13.425, "b": 3.561, "c": 8.561, "beta": 106.36}, "sites": [["Mn", "4i", 0.3322, 0, 0.6672], ["Nb", "2a", 0, 0, 0], ["Se", "4i", 0.1448, 0, 0.5235], ["Se", "4i", 0.1967, 0, 0.1415], ["Se", "4i", 0.4735, 0, 0.2061]], "relaxed_in": "r²SCAN+rVV10", "starting_structure": "a calculated one from the Alexandria database", "slab": {"atoms": 18, "thickness_A": 11.9, "surface_cell": {"a": 3.56, "b": 9.44, "gamma": 79.1}}}, "ground_state": {"method": "r²SCAN+rVV10", "program": "dft", "energy_above_hull_meV_per_atom": 43, "magnetic_order": "ferromagnetic"}, "run_times": {"this_property": ["The learned potential PET-OMat, first guess at the structure, which DFT may not use (9 atoms): 8 s on 4 vCPUs (AMD EPYC).", "The learned potential PET-OMat, screening and relaxations of candidate slabs, 2 runs (at most 96 atoms): 58 s (1 face) and 2.6 min (16 faces) on 16 vCPUs (AMD EPYC).", "r²SCAN+rVV10 relaxation in a fixed cell, 2 runs (spin-polarised, cell with vacuum): 93 s (18 atoms, 44 k-points, 8 steps) and 5.1 min (36 atoms, 33 k-points, 9 steps) on 16 vCPUs (Intel Xeon).", "r²SCAN+rVV10 single point, 4 runs (spin-polarised): from 99 s (9 atoms, 1,056 k-points) to 4.0 min (36 atoms, 64 k-points, cell with vacuum) on 16 vCPUs (Intel Xeon), summing to 11 min.", "Together these used 5.6 vCPU-hours.", "These runs were for 2 cuts of its faces together."]}}